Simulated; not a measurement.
{"formula": "Tb3OsO7", "space_group": "Cmcm", "property": "altermagnetism and spin splitting", "method": {"name": "r²SCAN", "program": "our DFT code", "known_error": "Its classing of a given order agreed with a second analysis for all 137 antiferromagnets in our tests, so it is as sure as the calculated order and structure."}, "notes": ["The class leaves out the moments of the 4f electrons that are held in the core, and so holds only while those have no order of their own.", "The values leave out spin–orbit coupling.", "The remaining notes are on the crystal's structure and ground state.", "Tb is calculated as trivalent, with its 4f electrons held in the core, so their moment and levels are left out. Its PAW file is pslibrary's, regenerated with an added f projector that was set by agreement with VASP.", "Tb's filled 4f level can really lie above the anions' bands, and narrow the gap greatly.", "With spin–orbit coupling a gap in r²SCAN is usually too narrow, so it needn't be nearer the real one than the gap without.", "The ground state's values with spin–orbit coupling are our DFT code's without it, plus the changes that VASP finds in r²SCAN, since our DFT code can't add it with our PAW files that hold 4f electrons in the core.", "The magnetic orders were compared without spin–orbit coupling, which is strong on Os, and can change which is lowest.", "r²SCAN can choose the wrong magnetic order, or give one to a crystal that really has none."], "caution": "The crystal's structure or ground state is in some doubt; see the notes after the results.", "values": {"is_altermagnet_without_4f_moments": false, "largest_spin_moment_within_a_sphere_without_4f_moments_μB": 1.29, "best_other_order_less_best_altermagnet_meV_per_magnetic_atom": -3.0}, "structure": {"cell": {"a": 10.518, "b": 7.318, "c": 7.378}, "sites": [["Tb", "4a", 0, 0, 0], ["Tb", "8g", 0.2268, 0.2943, 0.25], ["Os", "4b", 0, 0.5, 0], ["O", "4c", 0, 0.4207, 0.25], ["O", "8g", 0.1329, 0.023, 0.25], ["O", "16h", 0.1274, 0.308, 0.5358]], "relaxed_in": "r²SCAN", "starting_structure": "a calculated one from the Materials Project"}, "ground_state": {"method": "r²SCAN", "program": "our DFT code", "energy_above_hull_meV_per_atom": 0, "magnetic_order_without_4f_moments": "antiferromagnetic"}, "notes_on_the_results": {"notes": ["In the calculated order, spins are opposed in all of the Os–Os pairs at 3.69 Å. The real crystal's pattern can be another.", "It isn't an altermagnet, since a translation takes one spin's atoms to the other's, which makes the two spins' bands the same at every k-point. Of the orders that were searched, the best altermagnet lies 3 meV per Os higher. That compares the best order of each sort on the structure and k-points of the search's rougher runs, and so leaves out what each gains by relaxing.", "The remaining notes are on the crystal's structure and ground state.", "The ground state's band edges weren't searched for again with spin–orbit coupling, so its gap with that may be too wide.", "Without a U, the gap in r²SCAN of a compound with moments on an open d shell can be several times too narrow."]}}